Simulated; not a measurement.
{"formula": "Ni2GaAl", "space_group": "Fm-3m", "property": "orbital make-up of the electronic states", "method": {"name": "r²SCAN, with Löwdin's projections of the states", "program": "our DFT code", "known_error": "In our tests on 61 crystals, our DFT code and VASP agreed within 0.05 eV on a centre and 1 point on a share nine times in ten, but another choice of orbitals often changes a share by 10 to 60% of itself, and typically moves a centre by 0.1 eV, or by 0.3 for an early metal's d and 0.7 for a metal's p."}, "notes": ["Our DFT code projects the states on free atoms' orbitals, made orthogonal by Löwdin's method, and our own script averages over energy, so counts and shares are approximate.", "A shell's centre is the mean energy of the middle 80% of its filled states, over all its element's atoms, and its marks are the means around their 10% and 90% points. Its count includes its share of the bonds, so a formally empty shell has one too.", "Energies are from the Fermi level, and states are counted down to −12 eV, or −17 for Ga 4s, Ga 4p and Al 3p. A shell may have gaps between its marks, so its centre is a mean and needn't be a level. Weight in a distant band can pull a mark far out, and the centre too.", "Densities of states are of both spins, and are converged to about 5%, except beside narrow peaks and in dips. Those at the Fermi level are averaged over about 0.1 eV, so beside a steep edge they take in its tail.", "The rest of the states lies in shells that aren't named, such as most elements' outer s, or in no orbital, as between the atoms. Most metals' empty p shells aren't projected on, so their neighbours' counts and shares take in part of that weight."], "values": {"filled_shells": {"Ni 3d": {"electrons_per_atom": 9.0, "centre_eV": -2.3, "lower_mark_eV": -4.0, "upper_mark_eV": -1.0}, "Ga 4s": {"electrons_per_atom": 1.1, "centre_eV": -8.05, "lower_mark_eV": -10.7, "upper_mark_eV": -4.5}, "Ga 4p": {"electrons_per_atom": 2.5, "centre_eV": -4.67, "lower_mark_eV": -8.4, "upper_mark_eV": -1.3}, "Al 3p": {"electrons_per_atom": 2.3, "centre_eV": -4.81, "lower_mark_eV": -9.5, "upper_mark_eV": -1.4}}, "states_at_the_fermi_level_per_eV_per_atom": 0.41, "mean_states_per_eV_per_atom_in_ranges_from_the_fermi_level": {"−1.5 to 0 eV": 0.54, "−0.3 to 0 eV": 0.47, "0 to 0.3 eV": 0.36, "0 to 1.5 eV": 0.25}, "shares_at_the_fermi_level_percent": {"Ni 3d": 59, "Ga 4p": 16, "Al 3p": 13, "Ga 4s": 3, "the rest": 9}, "states_at_the_fermi_level_per_eV_per_atom_of_its_element": {"Ni 3d": 0.48, "Ga 4s": 0.048, "Ga 4p": 0.26, "Al 3p": 0.21}}, "structure": {"cell": {"a": 5.737}, "sites": [["Ni", "8c", 0.25, 0.25, 0.25], ["Ga", "4a", 0, 0, 0], ["Al", "4b", 0.5, 0.5, 0.5]], "relaxed_in": "r²SCAN", "starting_structure": "a calculated one from the Open Quantum Materials Database"}, "ground_state": {"method": "r²SCAN", "program": "our DFT code", "energy_above_hull_meV_per_atom": 18, "magnetic_order": "none"}, "notes_on_the_results": {"notes": ["Within 1.5 eV of the Fermi level the density of states, per eV and atom and averaged over about 0.1 eV, is highest (1.17) at the lower end of that range. Within 1.5 eV of the Fermi level it is lowest (0.14) at the upper end of that range."]}, "run_times": {"this_property": ["Our DFT code, r²SCAN single point with density of states (4 atoms, 11×11×11 k-mesh, 20×20×20 k-mesh for the density of states): 9 s on 4 vCPUs (AMD EPYC)."]}}